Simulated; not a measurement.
{"formula": "Ba3Ti2S7", "space_group": "I4/mmm", "property": "surface energy and band edges", "of": {"face": "(0 0 1)", "termination": "S, with Ba at 0.33 Å beneath it as cut"}, "method": {"name": "r²SCAN on a slab, with HSE06 for the band edges that are marked so", "program": "dft", "known_error": "In our tests on ten faces, ionisation energies were on average 0.4 eV off in HSE06 and 0.8 in r²SCAN, and up to 1.1 and 1.7 too low (MgO), and seven faces' affinities 0.3 and 0.4 eV off on average, and up to 0.9 and 1.2; the surface energy is untested."}, "notes": ["The band edges given are the crystal's own.", "The surface stress is rough: in our test on one face of a metal, it went from 0.8 to 1.9 N/m with the mesh and the thickness.", "The cut breaks 8.7 Ba–S (3.16 Å) bonds per nm², for the two new faces together.", "The slab is bare and stoichiometric. A learned potential (PET-OMat) chose its cut and starting positions, from which r²SCAN relaxed it, with its middle held. A reconstruction may have been missed."], "caution": "Some of these results are doubtful; see the notes after them.", "values": {"surface_energy_J_per_m2": 0.32, "ionisation_energy_eV": 3.97, "electron_affinity_eV": 3.86, "ionisation_energy_hse06_eV": 4.26, "electron_affinity_hse06_eV": 3.67, "work_function_eV": 3.98, "gap_at_face_eV": 0.0, "tensile_surface_stress_averaged_over_directions_N_per_m": 0.5, "outer_atoms_move_out_from_slab_middle_A": {"S": 0.02}}, "structure": {"cell": {"a": 4.796, "c": 25.34}, "sites": [["Ba", "2a", 0, 0, 0], ["Ba", "4e", 0, 0, 0.1812], ["Ti", "4e", 0, 0, 0.4015], ["S", "2b", 0, 0, 0.5], ["S", "4e", 0, 0, 0.3058], ["S", "8g", 0, 0.5, 0.0951]], "relaxed_in": "r²SCAN", "starting_structure": "a calculated one from the Alexandria database", "slab": {"atoms": 24, "thickness_A": 25.3, "surface_cell": {"a": 4.8, "b": 4.8, "gamma": 90.0}}}, "ground_state": {"method": "r²SCAN", "program": "dft", "energy_above_hull_meV_per_atom": 38, "magnetic_order": "none"}, "notes_on_the_results": {"notes": ["Those differ slightly, which adds to the error of any difference between the runs, and can by itself fail a check.", "The face has states of its own at the Fermi level. Moments or a larger reconstruction could open a gap and lower the energy.", "HSE06 was run on a mesh that is coarse for a slab with no gap, so its band edges are less sure.", "The remaining notes are on the crystal's structure and ground state.", "In r²SCAN, a gap as narrow as this crystal's is often half the real one, or less."]}, "run_times": {"this_property": ["The learned potential PET-OMat, first guess at the structure, which DFT may not use (12 atoms): 8 s on 4 vCPUs (Intel Xeon).", "The learned potential PET-OMat, screening and relaxations of candidate slabs, 3 runs (at most 128 atoms): from 71 s (1 face) to 6.8 min (14 faces) on 16 vCPUs (AMD EPYC), summing to 9.4 min.", "r²SCAN relaxation in a fixed cell (12 atoms, 25 k-points, cell with vacuum, 5 steps): 19 s on 4 vCPUs (Intel Xeon).", "r²SCAN relaxation in a fixed cell, 7 runs (cell with vacuum): from 14 s (24 atoms, 25 k-points, 3 steps) to 4.2 min (120 atoms, 6 k-points, 9 steps) on 16 vCPUs (Intel Xeon), summing to 13 min.", "r²SCAN single point, 5 runs: from 11 s (12 atoms, 16 k-points, cell with vacuum) to 46 s (24 atoms, 36 k-points, cell with vacuum) on 4 vCPUs (Intel Xeon), summing to 1.9 min.", "r²SCAN single point, 10 runs: from 22 s (24 atoms, 72 k-points) to 2.1 min (120 atoms, 9 k-points, cell with vacuum) on 16 vCPUs (Intel Xeon), summing to 11 min.", "r²SCAN single point with band energies, 4 runs (cell with vacuum): from 24 s (24 atoms, 36 k-points, bands at 17 k-points) to 4.2 min (120 atoms, 9 k-points, bands at 14 k-points) on 16 vCPUs (Intel Xeon), summing to 9.6 min.", "r²SCAN single point with band energies, 2 runs (12 atoms, bands at 1 k-point): 11 s (64 k-points) and 11 s (72 k-points) on 4 vCPUs (Intel Xeon).", "HSE06 single point with band energies (12 atoms, 64 k-points, bands at 1 k-point): 13 s on 16 vCPUs (Intel Xeon).", "HSE06 single point (12 atoms, 64 k-points): 28 min on 16 vCPUs (AMD EPYC).", "HSE06 single point with band energies (12 atoms, 64 k-points, bands at 3 k-points): 30 s on 16 vCPUs (AMD EPYC).", "HSE06 single point, 4 runs (cell with vacuum): from 20 s (12 atoms, 16 k-points) to 9.2 min (72 atoms, 4 k-points) on 16 vCPUs (Intel Xeon), summing to 19 min.", "Together these used 24 vCPU-hours.", "These runs were for 4 cuts of its faces together."]}}